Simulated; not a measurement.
{"formula": "Ta2RhB2", "space_group": "P4/mbm", "property": "optical response and colour of a metal", "method": {"name": "r²SCAN", "program": "dft", "known_error": "In our tests on 21 metals, its reflectance near 633 nm missed the measured one by 4 percentage points in the median, but by 19 to 28 in copper, TiN and AuAl₂, and in an earlier test by 38 in VN."}, "notes": ["The spectrum is that of independent particles, without local fields or spin–orbit coupling. The free electrons' damping isn't calculated, but taken as 0.1 eV. The transitions between bands are smeared by 0.1 eV, and their lifetimes, which would smooth peaks and dips, are left out.", "A reflectance is a flat surface's at normal incidence, and the colour is that of its mirror reflection in daylight. They and ε are means over polarisations. The film is free-standing and has that mean ε, and the sunlight is AM1.5G. The sphere is far smaller than the wavelength, and a value for a range is a mean over photon energy.", "The lowest plasmon is taken as the first energy at which ε₁ rises through zero with an ε₂ under 2, or under 5 if that zero is sharp."], "values": {"unscreened_plasma_energy_of_free_electrons_eV": 3.43, "least_unscreened_plasma_energy_over_polarisations_eV": 3.17, "polarisation_of_plasmon_and_onset": "along c", "lowest_plasmon_eV": null, "interband_onset_eV": null, "reflectance_percent": {"450 nm": 48, "550 nm": 49, "633 nm": 50, "650 nm": 50}, "permittivity_at_633_nm": {"ε1": 10, "ε2": 21}, "interband_ε2": {"0.5 eV": 60, "0.75 eV": 42, "1 eV": 30, "1.25 eV": 21, "1.5 eV": 18, "2 eV": 21, "3 eV": 20, "5 eV": 13}, "colour_CIELAB": {"L*": 75, "a*": 0, "b*": 1, "C*": 1}, "sunlight_absorbed_by_an_opaque_piece_percent": 47, "daylight_through_a_10_nm_film_percent": 21, "width_of_hyperbolic_range_eV": 0.0, "absorption_of_a_small_sphere_in_water_um2_per_um3": {"400 to 700 nm": 11, "700 to 1350 nm": 5.0}, "mean_interband_ε2_from_800_to_2500_nm": 32}, "structure": {"cell": {"a": 5.77, "c": 3.546}, "sites": [["Ta", "4g", 0.1741, 0.6741, 0], ["Rh", "2b", 0, 0, 0.5], ["B", "4h", 0.3849, 0.8849, 0.5]], "relaxed_in": "r²SCAN", "starting_structure": "a calculated one from the Alexandria database"}, "ground_state": {"method": "r²SCAN", "program": "dft", "energy_above_hull_meV_per_atom": 79, "magnetic_order": "none"}, "notes_on_the_results": {"notes": ["The free electrons' plasma energy is 3.43 eV (3.2 across c and 3.9 along c). The plasmon is given for light polarised along c, where the crystal conducts best. That polarisation's ε₁ first rises through zero at 1.55 eV, but with an ε₂ of 18 that is too damped to count as a plasmon. That polarisation has no plasmon up to 24 eV.", "For light polarised along c, the ε₂ of the transitions between bands is already over 1 at 0.3 eV, the lowest energy that is looked at, so no onset is given.", "At 633 nm, depending on the polarisation, it reflects 52% across c and 45% along c, a contrast of 7 points.", "The absorption of a small sphere of it in water has no strong, clear peak between 0.5 and 5 eV, but rises to 37 μm² per μm³ by 5 eV. The sphere's plasmon needs ε₁ near −3.5 and a small ε₂.", "From 6.12 eV to 8 eV, the highest that is looked at, ε₁ is negative for one polarisation and positive for another, and that is the widest of several such stretches. But to count as hyperbolic it has to be larger in size than ε₂ in both, and no such range is 0.05 eV wide. Within that stretch it comes nearest at 7.04 eV, where ε is −2.0 + 7.6i across c and 1.7 + 7.3i along c."]}, "run_times": {"this_property": ["r²SCAN single point with independent-particle optics (10 atoms, 504 k-points, 252-point k-mesh for the optics, 121 bands, k·p interpolation between the k-points): 99 s on 4 vCPUs (Intel Xeon)."]}}